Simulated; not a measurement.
{"stack_from_the_bottom_up": "Rh(111) | 4 atomic planes of Ti(0001) | Rh(111)", "subject": "The electrical resistance and the adhesion of a thin crystalline layer between two conductors, as at the floor of a via in a chip's wiring.", "series": ["Conductors on both sides of 4 atomic planes of Ti(0001) (what changes is the conductor, and with it the match of the lattices)", "Rh(111) | 4 atomic planes of Ti(0001) | another conductor (what changes is that conductor, and with it the match of the lattices)", "Films of Ti(0001) between two crystals of Rh(111) (what changes is the film's thickness)", "Liners between two crystals of Rh(111) (what changes is the liner, which is one sheet, a film of about 1 nm, or a few such films)"], "method": {"structure": "Plane-wave PAW r²SCAN in our DFT code, at 0 K, with a smooth cutoff centred on 450 eV and no spin–orbit coupling. The slab has 212 atoms and 99 Å², with vacuum beyond it and a dipole correction. Its crystals share one plane lattice, at which each bulk was relaxed along the normal. Each lead's outer planes keep that bulk's spacing, and the upper ones move as one block. The rest was relaxed with 8 k-points in the plane and 0.2 eV of Gaussian smearing, without spin.", "search": "The learned potentials PET-MAD-XS and PET-MAD proposed forms, in 360 relaxations and short anneals. Those varied each crystal's translation and twin, and the number of each lead's atoms at its face (by whole formula units), which come from or go to its bulk. 2 of 2 independent searches ended within 0.01 J/m² of PET-MAD's lowest. r²SCAN relaxed 6 forms, and the lowest that kept both leads' crystals whole is given, whose start PET-MAD had put 0.01 J/m² over its own. The faces, their terminations and orientation, and the repeat were chosen, and not searched. The interfaces were kept sharp, so mixing and reaction weren't tried.", "resistance": "Landauer transmission at zero bias between two semi-infinite perfect crystals, from plane-wave PAW DFT in our DFT code, in r²SCAN, PBEsol and LAK (the meta-GGA of Lebeda, Aschebrock and Kümmel), all on one structure. The junction's potential comes from a slab of 372 atoms, with about 15 Å or more of each crystal, k-points that span 38 Å or more, a Gaussian smearing of 0.1 eV and no search for lower electronic states. Each crystal's potential comes from a bulk run of its own. The plane waves fade out smoothly around 450 eV in r²SCAN, 360 eV in PBEsol and 570 eV in LAK. The conductance per area, G, is averaged over the electrons' energies at 300 K, with the atoms at rest, and is summed over 52 inequivalent k-points in r²SCAN, on a fixed mesh of 10×10. With G₁ and G₂ the perfect crystals' ballistic conductances, the specific resistance is 1/G − (1/G₁ + 1/G₂)/2, a formula that takes the arriving electrons' directions to be randomised. 1 fΩ m² is 10⁻¹⁵ Ω m².", "adhesion": "The work of adhesion parts two materials. A bare lead is left with a perfect, pure face, for which any atoms come from or go to its bulk, and a film stays on its other side. The stack has the same layers from both ends, so only its upper side was parted. Each half keeps the stack's plane lattice, and was shaken and relaxed by r²SCAN, with no search for reconstructions. The energies are single points with 16 k-points and 0.15 eV of smearing, extrapolated to none, each with a search for lower electronic states, which tries other magnetic orders in r²SCAN only. PBEsol and RPBE use r²SCAN's structures, scaled evenly to their own mean volume of the two leads."}, "checks_and_errors": {"resistance": "This method missed its lab check. On sharp joins of 27 pairs of elemental metals, the main method differed from the resistances measured in cold, mostly sputtered multilayers by a factor of 1.8 on average, with 16 too high, and several off by over threefold. A magnet counted by a quarter of the sum of its two spins' resistances. Without the 4 pairs that mix most in those samples the mean factor was 1.6. Where two pairs' measurements differ by over 75%, it ordered them rightly 83% of the time. Through a layer of h-BN it was many orders of magnitude under the one measurement, whose transferred sheet may not have been in clean contact. We found no usable measurement for a conducting liner, a residue or a compound's join. As a second code, SIESTA with TBtrans repeated 88 of our smaller junctions in PBEsol, on the same structures and by the same formula. Of those, 53 had a liner or residue, and 81 were drawn at random. It gave no result on 2 more. It hadn't finished 2 more. Our DFT code's whole resistance differed from SIESTA's by a median 1.9%, and by at most 17%.", "adhesion": "Works of adhesion missed our lab check, on 12 similar pairs, nearly all with Cu. Clean cells at 0 K differed from the measurements, most of which were made hot, by 99% of their size on average (10 too high).", "our_tests_of_these_stacks": "In 12 stacks, longer leads with refined k-points moved the resistance by under 4%, but by 9% through graphene. In eight, denser k-points moved the work by under 1%. Relaxing 4 Å more of each lead moved the work by up to 3%, and the resistance by up to 4% in six joins and by 5, 9 and 21% through three crystalline films. In 11 such stacks drawn at random, a search of twice the effort from another seed found a form over 0.01 J/m² lower once, by 0.08 J/m². The match matters more: Mo(001) | TiN(001) | Mo(001) had about three times the resistance and twice the adhesion with Mo[100] along TiN[110], atom for atom, as with their cube axes aligned, at 8:9 cells.", "limits": "The film has no vacancies or grain boundaries, and its atoms are at rest, so it lacks a real film's own resistivity, and its resistance needn't rise with its thickness. A real liner is often amorphous, off its formula or oxidised. A small repeat has no widely spaced misfit dislocations, and fixes the crystals' orientation and strain."}, "layers_in_r²SCAN": {"lower Rh": {"crystal": "fcc", "surface_cells": 16, "principal_strains_in_the_plane_percent": [-0.5, -0.5], "strain_along_the_normal_percent": 0.3}, "Ti": {"crystal": "hcp", "surface_cells": 13, "principal_strains_in_the_plane_percent": [1.0, 1.0], "height_from_its_lowest_atom_to_its_highest_A": 6.94, "mean_and_largest_distance_of_an_atom_from_its_crystal's_site_A": [0.07, 0.15], "least_angle_between_its_closest_rows_and_those_of_the_crystal_below_deg": 14}, "upper Rh": {"crystal": "fcc", "surface_cells": 16, "principal_strains_in_the_plane_percent": [-0.5, -0.5], "strain_along_the_normal_percent": 0.3, "least_angle_between_its_closest_rows_and_those_of_the_crystal_below_deg": 14, "orientation": "the lower lead's"}, "atoms_added_to_the_lower_and_the_upper_lead's_perfect_face": [0, 0]}, "resistance": {"by_method": {"r²SCAN": {"specific_resistance_fOhm_m2": 2.45, "conductance_per_fOhm_m2": 0.3447, "perfect_crystal's_ballistic_conductance_per_fOhm_m2": 2.22, "percent_of_channels_reflected": 84.5, "change_in_the_resistance_on_every_other_k_point_percent": 2.6}, "PBEsol": {"specific_resistance_fOhm_m2": 2.12, "conductance_per_fOhm_m2": 0.3888, "perfect_crystal's_ballistic_conductance_per_fOhm_m2": 2.22, "percent_of_channels_reflected": 82.5, "change_in_the_resistance_on_every_other_k_point_percent": 1.1}, "LAK": {"specific_resistance_fOhm_m2": 2.81, "conductance_per_fOhm_m2": 0.3074, "perfect_crystal's_ballistic_conductance_per_fOhm_m2": 2.23, "percent_of_channels_reflected": 86.2, "change_in_the_resistance_on_every_other_k_point_percent": 2.2}}, "range_across_methods_as_percent_of_their_mean": 27.8, "what_it_adds_to_a_via_of_10_by_10_nm_in_r²SCAN_ohm": 24.5}, "adhesion": {"Ti | upper Rh": {"work_of_adhesion_J_m2": {"r²SCAN": 5.43, "PBEsol": 5.7, "RPBE": 4.68}, "work_functions_of_the_parted_faces_in_r²SCAN_eV": {"lower half": 3.99, "upper half": 5.16}}}, "with_copper_for_comparison": {"Cu(111) | 4 atomic planes of Ti(0001) | Cu(111)": {"specific_resistance_fOhm_m2": {"r²SCAN": 4.98, "PBEsol": 4.11, "LAK": 5.56}, "work_of_adhesion_J_m2": {"r²SCAN": 3.36, "PBEsol": 3.64, "RPBE": 2.73}}}, "bonds_and_charges_in_r²SCAN": {"lower Rh | Ti": {"spacing_of_the_two_first_layers_A": 2.1, "their_ranges_of_heights_A": [0.16, 0.08], "pairs_of_the_two_materials": {"Rh-Ti": {"shortest_A": 2.28, "within_3.44_A": {"per_nm2": 48.5, "mean_A": 2.77}}}, "atoms_at_the_interface": {"lower Rh": {"Rh": {"atoms": 16, "mean_hirshfeld_moment_muB": -0.01}}, "Ti": {"Ti": {"atoms": 13, "mean_hirshfeld_moment_muB": 0.0}}}}, "Ti | upper Rh": {"spacing_of_the_two_first_layers_A": 2.1, "their_ranges_of_heights_A": [0.08, 0.15], "pairs_of_the_two_materials": {"Ti-Rh": {"shortest_A": 2.28, "within_3.44_A": {"per_nm2": 48.5, "mean_A": 2.77}}}, "atoms_at_the_interface": {"Ti": {"Ti": {"atoms": 13, "mean_hirshfeld_moment_muB": 0.0}}, "upper Rh": {"Rh": {"atoms": 16, "mean_hirshfeld_moment_muB": -0.01}}}}, "the leads' deeper relaxed planes": {"lower Rh": {"Rh": {"atoms": 32, "mean_hirshfeld_moment_muB": -0.06}}, "upper Rh": {"Rh": {"atoms": 32, "mean_hirshfeld_moment_muB": -0.06}}}}, "notes": ["r²SCAN found moments of up to 0.3 μB in the stack, 1.4 μB in the lower half and 0.4 μB in the upper half, counting the slab's far faces.", "PBEsol found moments of up to 0.4 μB in the lower half, counting the slab's far faces.", "RPBE found moments of up to 1.1 μB in the lower half, counting the slab's far faces."], "structure": {"about": "The relaxed slab. Its first 32 atoms and its next 32 are perfect crystal, which the lower and the upper lead continue.", "cell_A": [[10.6948, 0.0, 0.0], [-5.3474, 9.262, 0.0], [0.0, 0.0, 42.0]], "atoms_A": [["Rh", 5.347, 3.087, 8.7], ["Rh", 4.011, 5.403, 8.7], ["Rh", 2.674, 7.718, 8.7], ["Rh", 6.684, 0.772, 8.7], ["Rh", 8.021, 3.087, 8.7], ["Rh", 6.684, 5.403, 8.7], ["Rh", 5.347, 7.718, 8.7], ["Rh", 9.358, 0.772, 8.7], ["Rh", 0.0, 3.087, 8.7], ["Rh", -1.337, 5.403, 8.7], ["Rh", -2.674, 7.718, 8.7], ["Rh", 1.337, 0.772, 8.7], ["Rh", 2.674, 3.087, 8.7], ["Rh", 1.337, 5.403, 8.7], ["Rh", 0.0, 7.718, 8.7], ["Rh", 4.011, 0.772, 8.7], ["Rh", 4.011, 3.859, 6.5], ["Rh", 2.674, 6.175, 6.5], ["Rh", 1.337, 8.49, 6.5], ["Rh", 5.347, 1.544, 6.5], ["Rh", 6.684, 3.859, 6.5], ["Rh", 5.347, 6.175, 6.5], ["Rh", 4.011, 8.49, 6.5], ["Rh", 8.021, 1.544, 6.5], ["Rh", -1.337, 3.859, 6.5], ["Rh", -2.674, 6.175, 6.5], ["Rh", -4.011, 8.49, 6.5], ["Rh", 0.0, 1.544, 6.5], ["Rh", 1.337, 3.859, 6.5], ["Rh", 0.0, 6.175, 6.5], ["Rh", -1.337, 8.49, 6.5], ["Rh", 2.674, 1.544, 6.5], ["Rh", 4.449, 3.969, 33.076], ["Rh", 3.112, 6.284, 33.076], ["Rh", 1.775, 8.6, 33.076], ["Rh", 5.786, 1.653, 33.076], ["Rh", 7.122, 3.969, 33.076], ["Rh", 5.786, 6.284, 33.076], ["Rh", 4.449, 8.6, 33.076], ["Rh", 8.459, 1.653, 33.076], ["Rh", -0.899, 3.969, 33.076], ["Rh", -2.235, 6.284, 33.076], ["Rh", -3.572, 8.6, 33.076], ["Rh", 0.438, 1.653, 33.076], ["Rh", 1.775, 3.969, 33.076], ["Rh", 0.438, 6.284, 33.076], ["Rh", -0.899, 8.6, 33.076], ["Rh", 3.112, 1.653, 33.076], ["Rh", 5.786, 3.197, 35.276], ["Rh", 4.449, 5.512, 35.276], ["Rh", 3.112, 7.828, 35.276], ["Rh", 7.122, 0.881, 35.276], ["Rh", 8.459, 3.197, 35.276], ["Rh", 7.122, 5.512, 35.276], ["Rh", 5.786, 7.828, 35.276], ["Rh", 9.796, 0.881, 35.276], ["Rh", 0.438, 3.197, 35.276], ["Rh", -0.899, 5.512, 35.276], ["Rh", -2.235, 7.828, 35.276], ["Rh", 1.775, 0.881, 35.276], ["Rh", 3.112, 3.197, 35.276], ["Rh", 1.775, 5.512, 35.276], ["Rh", 0.438, 7.828, 35.276], ["Rh", 4.449, 0.881, 35.276], ["Rh", 9.27, 0.756, 15.252], ["Rh", 7.935, 3.089, 15.371], ["Rh", 6.704, 5.497, 15.372], ["Rh", 5.373, 7.816, 15.263], ["Rh", 1.304, 0.859, 15.34], ["Rh", -0.083, 3.063, 15.375], ["Rh", -1.335, 5.401, 15.394], ["Rh", -2.627, 7.792, 15.374], ["Rh", 3.997, 0.801, 15.38], ["Rh", 2.707, 3.086, 15.384], ["Rh", 1.392, 5.335, 15.371], ["Rh", 0.073, 7.653, 15.363], ["Rh", 6.631, 0.7, 15.337], ["Rh", 5.328, 3.063, 15.382], ["Rh", 4.098, 5.4, 15.346], ["Rh", 2.741, 7.663, 15.234], ["Rh", 7.985, 1.558, 13.053], ["Rh", 6.681, 3.886, 13.083], ["Rh", 5.371, 6.202, 13.06], ["Rh", 4.011, 8.495, 13.02], ["Rh", -0.034, 1.556, 13.059], ["Rh", -1.359, 3.869, 13.078], ["Rh", -2.657, 6.189, 13.078], ["Rh", -3.984, 8.514, 13.057], ["Rh", 2.668, 1.555, 13.084], ["Rh", 1.316, 3.849, 13.084], ["Rh", 0.001, 6.152, 13.075], ["Rh", -1.317, 8.479, 13.082], ["Rh", 5.34, 1.537, 13.085], ["Rh", 4.02, 3.863, 13.086], ["Rh", 2.68, 6.142, 13.053], ["Rh", 1.343, 8.459, 13.052], ["Rh", 6.672, 2.321, 10.874], ["Rh", 5.346, 4.638, 10.873], ["Rh", 4.014, 6.944, 10.861], ["Rh", 8.014, -0.001, 10.859], ["Rh", 9.343, 2.319, 10.868], ["Rh", -2.68, 4.637, 10.873], ["Rh", -4.004, 6.957, 10.868], ["Rh", 0.0, 0.007, 10.86], ["Rh", 1.331, 2.314, 10.873], ["Rh", -0.005, 4.624, 10.873], ["Rh", -1.332, 6.946, 10.873], ["Rh", 2.681, 0.007, 10.874], ["Rh", 4.008, 2.316, 10.878], ["Rh", 2.673, 4.621, 10.874], ["Rh", 1.339, 6.934, 10.866], ["Rh", 5.349, -0.003, 10.871], ["Ti", 6.085, 4.354, 17.424], ["Ti", 3.107, 5.161, 17.456], ["Ti", 0.259, 5.907, 17.438], ["Ti", -2.587, 6.49, 17.443], ["Ti", 5.206, 7.131, 17.44], ["Ti", 2.276, 8.093, 17.426], ["Ti", -0.573, 8.733, 17.415], ["Ti", 1.972, 0.046, 17.438], ["Ti", 9.925, 0.881, 17.439], ["Ti", 6.989, 1.643, 17.449], ["Ti", 4.025, 2.286, 17.498], ["Ti", 1.204, 3.037, 17.431], ["Ti", -1.658, 3.727, 17.442], ["Ti", 7.721, 4.874, 19.692], ["Ti", 4.851, 5.569, 19.739], ["Ti", 1.966, 6.349, 19.699], ["Ti", -0.932, 7.053, 19.689], ["Ti", -3.827, 7.738, 19.701], ["Ti", 4.015, 8.464, 19.691], ["Ti", 1.096, 9.196, 19.727], ["Ti", 3.586, 0.611, 19.732], ["Ti", 0.763, 1.359, 19.744], ["Ti", 8.575, 2.035, 19.718], ["Ti", 5.689, 2.751, 19.744], ["Ti", 2.788, 3.49, 19.747], ["Ti", -0.067, 4.196, 19.698], ["Ti", 6.079, 4.449, 22.083], ["Ti", 3.17, 5.131, 22.082], ["Ti", 0.317, 5.832, 22.033], ["Ti", -2.586, 6.576, 22.03], ["Ti", 5.225, 7.29, 22.062], ["Ti", 2.338, 7.963, 22.029], ["Ti", -0.487, 8.712, 22.041], ["Ti", 2.005, 0.133, 22.048], ["Ti", 9.783, 0.858, 22.086], ["Ti", 6.928, 1.587, 22.073], ["Ti", 4.041, 2.273, 22.086], ["Ti", 1.135, 2.97, 22.078], ["Ti", -1.745, 3.757, 22.042], ["Ti", 7.72, 4.977, 24.35], ["Ti", 4.765, 5.598, 24.336], ["Ti", 1.902, 6.284, 24.351], ["Ti", -0.922, 7.037, 24.277], ["Ti", -3.881, 7.688, 24.327], ["Ti", 3.872, 8.429, 24.335], ["Ti", 6.469, 0.01, 24.33], ["Ti", 3.673, 0.597, 24.359], ["Ti", 0.818, 1.222, 24.35], ["Ti", 8.592, 2.191, 24.34], ["Ti", 5.691, 2.841, 24.335], ["Ti", 2.842, 3.416, 24.335], ["Ti", 0.005, 4.153, 24.329], ["Rh", 0.403, 6.29, 26.394], ["Rh", -0.888, 8.57, 26.397], ["Rh", 3.04, 1.715, 26.408], ["Rh", 1.726, 4.044, 26.404], ["Rh", 3.198, 6.314, 26.404], ["Rh", 1.811, 8.521, 26.435], ["Rh", 5.744, 1.574, 26.406], ["Rh", 4.443, 3.966, 26.382], ["Rh", 5.867, 6.284, 26.402], ["Rh", 4.538, 8.627, 26.515], ["Rh", 8.435, 1.568, 26.534], ["Rh", 7.097, 3.875, 26.407], ["Rh", -2.222, 6.31, 26.393], ["Rh", -3.52, 8.669, 26.434], ["Rh", 0.372, 1.721, 26.531], ["Rh", -0.993, 3.979, 26.438], ["Rh", 1.796, 5.526, 28.694], ["Rh", 0.445, 7.818, 28.692], ["Rh", 4.428, 0.893, 28.694], ["Rh", 3.109, 3.22, 28.7], ["Rh", 4.469, 5.504, 28.698], ["Rh", 3.147, 7.818, 28.718], ["Rh", 7.097, 0.858, 28.724], ["Rh", 5.767, 3.183, 28.7], ["Rh", 7.123, 5.488, 28.693], ["Rh", 5.819, 7.816, 28.718], ["Rh", 9.798, 0.881, 28.756], ["Rh", 8.435, 3.174, 28.721], ["Rh", -0.908, 5.512, 28.691], ["Rh", -2.23, 7.836, 28.691], ["Rh", 1.768, 0.914, 28.72], ["Rh", 0.434, 3.233, 28.724], ["Rh", 3.116, 4.748, 30.904], ["Rh", 1.782, 7.059, 30.904], ["Rh", 5.779, 0.104, 30.903], ["Rh", 4.443, 2.425, 30.904], ["Rh", 5.79, 4.735, 30.903], ["Rh", 4.463, 7.054, 30.908], ["Rh", 8.46, 0.105, 30.917], ["Rh", 7.115, 2.416, 30.91], ["Rh", -2.235, 4.736, 30.904], ["Rh", -3.561, 7.052, 30.901], ["Rh", 0.445, 0.112, 30.916], ["Rh", -0.902, 2.43, 30.916], ["Rh", 0.439, 4.753, 30.903], ["Rh", -0.897, 7.057, 30.899], ["Rh", 3.11, 0.113, 30.904], ["Rh", 1.773, 2.438, 30.91]]}, "run_times": ["r²SCAN relaxation of a bulk crystal, in our DFT code, 2 runs (1 to 2 atoms): 4 to 5 s each on 8 vCPUs (AMD EPYC).", "r²SCAN relaxation of the bulk crystals on their common plane lattice, in our DFT code (1 atoms): 22 s on 8 vCPUs (AMD EPYC).", "search for the stack's forms with the learned potentials PET-MAD-XS and PET-MAD, 2 runs (212 atoms): 978 to 1,063 s each on 16 vCPUs (AMD EPYC).", "r²SCAN relaxation of the stack, in our DFT code, 6 runs (206 to 212 atoms): 35 to 76 s each on one H200.", "r²SCAN single point of a strained bulk crystal, in our DFT code (1 atoms): 17 s on 8 vCPUs (AMD EPYC).", "r²SCAN single point, in our DFT code, 4 runs (80 to 212 atoms): 98 to 318 s each on one H200.", "r²SCAN relaxation of one of the parted halves, in our DFT code, 3 runs (80 to 132 atoms): 11 to 35 s each on one H200.", "PBEsol relaxation of a bulk crystal, in our DFT code (1 atoms): 9 s on 8 vCPUs (AMD EPYC).", "PBEsol single point, in our DFT code, 3 runs (80 to 212 atoms): 20 to 53 s each on one H200.", "RPBE relaxation of a bulk crystal, in our DFT code (1 atoms): 6 s on 8 vCPUs (AMD EPYC).", "RPBE single point, in our DFT code, 3 runs (80 to 212 atoms): 26 to 58 s each on one H200.", "r²SCAN transmission in our DFT code (372 atoms): 234 s on one H200.", "PBEsol transmission in our DFT code (372 atoms): 185 s on one H200.", "LAK transmission in our DFT code (372 atoms): 298 s on one H200."]}